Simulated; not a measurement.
{"formula": "MgPd6Cu2", "space_group": "P4_2/mnm", "property": "plasma frequency and Fermi velocity", "method": {"name": "r²SCAN", "program": "The DFT code and BoltzTraP2 26.3.1", "known_error": "In our tests on 28 metals, its plasma frequencies missed the measured ones by 13% in the median and were mostly too high, most of all in the magnets Fe and FeSn, at 1.7 and 2.6 times the measured."}, "notes": ["BoltzTraP2 interpolated the bands from 9537 irreducible k-points. The sums over the Fermi surface are at 300 K, without spin–orbit coupling. The plasma frequency is Drude's, unscreened. All electrons are taken to have one mean free path λ, which isn't calculated. Correlations that make electrons heavier are left out."], "values": {"plasma_frequency_eV": 4.48, "rms_fermi_velocity_1e5_m_per_s": 4.07, "resistivity_times_mean_free_path_1e-16_ohm_m2": 12.0, "lowest_plasma_frequency_eV": 4.44, "highest_plasma_frequency_eV": 4.57, "resistivity_times_mean_free_path_along_best_axis_1e-16_ohm_m2": 10.5, "resistivity_times_mean_free_path_along_worst_axis_1e-16_ohm_m2": 12.9}, "structure": {"cell": {"a": 8.09, "c": 3.924}, "sites": [["Mg", "2a", 0, 0, 0], ["Pd", "4f", 0.3454, 0.3454, 0], ["Pd", "8i", 0.0091, 0.328, 0], ["Cu", "4g", 0.3198, 0.6802, 0]], "relaxed_in": "r²SCAN", "starting_structure": "a calculated one from the Alexandria database"}, "ground_state": {"method": "r²SCAN", "program": "dft", "energy_above_hull_meV_per_atom": 25, "magnetic_order": "none"}, "notes_on_the_results": {"notes": ["The plasma frequency is 4.44 eV in the ab plane and 4.57 along c, with a root mean square of 4.48. On their own k-mesh, these sums have 0.66 states per eV and atom at the Fermi level.", "The resistivity times λ is 12.9 × 10⁻¹⁶ Ω m² in the ab plane and 10.5 along c, with a harmonic mean of 12.0."]}, "run_times": {"this_property": ["r²SCAN single point with band energies, 34 runs (18 atoms, 180 k-points): from 33 s (bands at 42 k-points) to 5.7 min (bands at 502 k-points) on 4 vCPUs, summing to 72 min.", "r²SCAN single point with band energies, 6 runs (18 atoms, 180 k-points): from 15 s (bands at 215 k-points) to 45 s (bands at 447 k-points) on 16 vCPUs, summing to 2.9 min.", "r²SCAN single point with band energies (18 atoms, 180 k-points, bands at 447 k-points): 4 s on one H100 GPU.", "BoltzTraP2, band interpolation and Boltzmann transport, 5 runs (18 atoms, 13 bands): from 10 s (215 irreducible k-points) to 33 s (1,341 irreducible k-points) on 4 vCPUs (AMD EPYC), summing to 90 s.", "BoltzTraP2, band interpolation and Boltzmann transport, 2 runs (18 atoms, 13 bands): 68 s (3,588 irreducible k-points) and 7.7 min (9,537 irreducible k-points) on 32 vCPUs.", "Together these used 10 vCPU-hours and 4 s of an H100."]}}